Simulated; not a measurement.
{"material": "amorphous SiO₂/largely crystalline HfO₂ with an oxide layer of 50% Ca and 50% La, at 3.6×10¹⁴ cations/cm²", "family": "thinner and thicker dipole layers between amorphous silica and largely crystalline hafnia", "design": {"dopant": "Ca", "codopant": "La", "share": 50, "cations": 4}, "added_cations_1e14_per_cm2": {"Ca": 1.81, "La": 1.81}, "method": "Learned potentials made this structure. NEP89 quenched the two films, and PET-MAD relaxed them, and then, with every mass set to 25 u, melted the middle of the stack at 5000 K, held it at 3200 K for 4.5 ps, cooled it to 1400 K in 9 ps and then to 100 K, and relaxed it. r²SCAN at 500 eV (PAW, Γ point, dipole correction) then relaxed it for up to 12 steps, towards 0.12 eV/Å. Atoms tagged 0 stayed where the potentials put them, and those tagged 2 moved as one body. The undoped stacks' and crystalline oxides' values were calculated beforehand in the DFT code, with the same PAW files. A threshold shift is the vacuum step of a blank, which is the same stack with a layer of HfO₂, less this stack's. The blank's layer has as many cations as this one. What HSE06 adds to the blank is taken from a blank with eight. No cell was tested for whether bonds still join the silica to the hafnia.", "check_against_measurements": "At this dose the method failed its check. With La, Al and Y, mean shifts from the blank were 0.165 V off, where predicting no shift gives 0.166, though the three came out in the measured order. From the stack with no layer, which wasn't the check's zero, they were 0.05 V off. The measured values were interpolated or scaled from other doses, and the other elements and quantities are unchecked at this one. No measured shift was compared for Ca. Measured with La alone, in other stacks: −55 mV for each 10¹⁴/cm² (Suarez-Segovia et al., IEEE Electron Device Letters), and −0.35 V from a cap of unknown dose (Sato et al., VLSI Symposium 2008).", "limits": "There is no silicon channel, gate metal or fixed charge, and the layer was put at the interface by hand. The potentials have no explicit long-range electrostatics. PET-MAD's energies favour large dipoles more than r²SCAN's do, so it probably exaggerates differences between layers. The slab's free faces can set its gap. The melt's height is fixed by an assumed volume for each oxide, which the added thickness mostly repeats.", "note": "This is one small glass. Its step scatters from glass to glass by 0.6 to 1.2 V, depending on the layer, so only the mean of many is a prediction. A state's shares are as the DFT code divides it among the atoms, and another division would give other shares.", "zero_of_the_shifts": "The blank only adds HfO₂ to HfO₂, which should shift nothing, yet its vacuum step lies 0.21 ± 0.05 V from that of the stack with no layer, for an unknown cause. So the zero of these shifts is unsure by about that much, and those from the blank were mostly more negative than the measured ones.", "threshold_shift_of_all_cells_V": {"mean": -0.35, "standard_error": 0.078, "cells": 127, "mean_from_the_stack_with_no_layer": -0.136}, "r2SCAN": {"vacuum_step_hafnia_less_silica_eV": -0.555, "slab_gap_eV": 4.185, "highest_filled_state_shares": {"O": 0.94, "Si": 0.0, "Hf": 0.04, "Ca": 0.0, "La": 0.02}, "lowest_empty_state_shares": {"O": 0.42, "Si": 0.0, "Hf": 0.39, "Ca": 0.0, "La": 0.19}, "threshold_shift_V": -0.433, "largest_force_left_eV_per_angstrom": 0.069, "dopants": {"Ca": {"effective_coordination_number": 5.53, "oxygen_bond_angstrom": 2.42, "share_of_its_oxygens_on_Si": 0.58, "share_of_its_oxygens_on_Hf": 0.67}, "La": {"effective_coordination_number": 3.98, "oxygen_bond_angstrom": 2.348, "share_of_its_oxygens_on_Si": 0.4, "share_of_its_oxygens_on_Hf": 0.7}}, "Si_O_Si_bridges": 40, "oxygens_on_one_Si": 16, "O_O_bonds": 0}, "structure_from_the_learned_potentials": {"cell_angstrom": [10.5, 10.5, 28.0], "elements": "O O O O O O Si O O O O Si O Si O O O O O O Si Si O O O Si O O Si Si O O Si O O O Si Si O O O Si O Si O Si O O O O O Si Si Si O O Si Si O Si O Si O Si O O O Si O O O Si O O O Hf O O O Hf Hf Hf O O O Hf Hf O O O O O O O O O O O Hf O O Hf O Hf O Hf O O Hf Hf O O Hf O O Hf Hf Hf O O O O O Hf Hf Hf O O O O O O Hf O O O Hf Hf O O Hf Hf O O Ca O La Ca O O O La O", "tags": "100011010110110101000100011010111101001101001011100110001101101100100010121122221211212212122221111112212112212121122112222121111212211211122212111111111", "positions_angstrom": [[0.342, 5.089, 12.952], [0.661, 9.747, 8.452], [6.392, 0.08, 6.187], [7.056, 6.276, 8.076], [9.851, 10.07, 14.509], [6.65, 4.229, 9.851], [3.548, 4.322, 8.698], [1.984, 0.045, 16.246], [1.014, 5.761, 5.829], [1.611, 9.482, 11.014], [5.124, 6.298, 11.695], [2.032, 4.522, 6.128], [2.662, 7.179, 11.392], [6.137, 9.068, 10.157], [0.21, 8.219, 6.333], [8.778, 1.983, 9.801], [8.786, 9.761, 7.176], [3.717, 5.582, 9.679], [6.623, 9.384, 8.601], [3.448, 2.837, 9.346], [7.683, 5.137, 9.007], [4.041, 6.851, 10.632], [4.848, 4.446, 7.729], [6.923, 8.059, 6.251], [3.56, 4.6, 5.476], [10.278, 6.241, 9.799], [4.682, 3.325, 13.059], [0.083, 6.417, 8.24], [1.531, 10.333, 9.679], [8.781, 2.547, 8.201], [4.718, 8.204, 9.996], [2.539, 4.191, 11.936], [2.782, 0.09, 14.794], [1.712, 0.305, 13.575], [0.452, 0.403, 6.073], [0.054, 3.05, 11.556], [10.4, 6.648, 6.63], [6.131, 1.59, 6.754], [0.815, 5.09, 10.241], [6.354, 7.907, 13.567], [1.228, 3.154, 5.679], [0.941, 4.386, 11.672], [7.602, 1.926, 7.313], [0.953, 1.858, 6.64], [0.07, 7.517, 10.73], [5.069, 4.354, 6.122], [8.741, 5.835, 10.024], [6.198, 10.462, 10.986], [7.594, 3.012, 12.597], [2.431, 1.623, 7.249], [10.278, 2.245, 7.694], [0.125, 0.693, 13.645], [10.038, 1.73, 10.868], [3.51, 1.493, 8.441], [5.62, 2.829, 5.802], [5.017, 1.381, 7.907], [6.486, 6.935, 12.275], [7.593, 4.286, 13.567], [8.871, 6.285, 6.144], [3.417, 4.342, 13.284], [0.802, 1.217, 10.031], [7.275, 6.494, 6.485], [7.37, 5.666, 12.738], [1.31, 8.028, 11.659], [2.263, 4.556, 7.739], [8.531, 4.134, 8.069], [7.058, 7.999, 11.117], [10.399, 9.663, 7.006], [6.222, 5.468, 5.73], [3.064, 0.186, 9.25], [3.586, 9.199, 14.53], [7.186, 9.444, 7.066], [3.884, 1.218, 14.879], [3.873, 10.33, 22.512], [5.02, 6.962, 16.394], [9.312, 8.029, 18.265], [9.109, 2.683, 20.51], [7.369, 7.89, 22.466], [7.375, 10.332, 22.515], [5.62, 3.931, 22.094], [5.545, 2.789, 18.376], [7.372, 1.272, 20.99], [0.11, 2.139, 14.364], [3.546, 8.998, 18.535], [3.87, 2.637, 22.462], [4.765, 2.916, 15.177], [3.875, 6.517, 20.989], [9.122, 0.153, 20.701], [2.42, 7.661, 16.409], [3.869, 5.08, 22.52], [6.601, 3.939, 14.868], [2.115, 2.677, 20.509], [0.375, 5.077, 22.524], [9.117, 7.931, 20.509], [5.624, 0.154, 20.697], [9.797, 7.565, 16.372], [5.728, 9.318, 17.135], [4.337, 4.022, 16.783], [0.412, 4.118, 14.722], [7.038, 4.052, 17.959], [1.306, 5.885, 15.175], [5.624, 9.182, 22.087], [5.618, 2.68, 20.506], [3.323, 5.708, 16.027], [7.37, 5.082, 22.524], [8.114, 3.628, 16.385], [10.132, 3.875, 16.682], [0.365, 2.635, 22.465], [9.119, 3.932, 22.099], [5.437, 7.768, 18.348], [5.624, 5.401, 20.705], [3.817, 1.448, 18.819], [7.372, 6.52, 20.994], [3.958, 6.522, 18.926], [6.697, 10.13, 14.983], [2.126, 9.179, 22.087], [0.376, 6.514, 20.992], [7.081, 0.334, 16.955], [2.614, 3.703, 14.626], [2.131, 7.926, 20.502], [7.364, 2.639, 22.467], [3.879, 7.888, 22.46], [9.123, 5.405, 20.712], [2.103, 7.388, 18.393], [3.872, 1.268, 20.987], [5.352, 8.63, 15.179], [0.26, 6.538, 18.929], [7.394, 7.195, 18.676], [0.798, 9.07, 18.321], [0.38, 7.885, 22.459], [8.879, 4.498, 14.564], [2.124, 5.399, 20.702], [9.123, 9.184, 22.092], [2.147, 5.325, 17.635], [0.748, 1.393, 18.694], [0.373, 10.326, 22.518], [0.826, 7.777, 15.184], [2.345, 0.077, 18.309], [6.92, 1.331, 18.781], [2.12, 0.151, 20.698], [0.371, 1.267, 20.992], [2.121, 3.931, 22.095], [5.786, 1.911, 16.573], [5.625, 7.93, 20.502], [7.861, 9.776, 13.142], [9.767, 0.709, 12.154], [0.832, 3.905, 18.667], [10.237, 0.588, 16.697], [3.928, 5.685, 14.034], [8.626, 9.786, 17.664], [8.402, 1.733, 16.256], [6.054, 2.49, 11.095], [0.894, 8.044, 13.194]]}, "structure_after_r2SCAN": {"cell_angstrom": [10.5, 10.5, 28.0], "elements": "O O O O O O Si O O O O Si O Si O O O O O O Si Si O O O Si O O Si Si O O Si O O O Si Si O O O Si O Si O Si O O O O O Si Si Si O O Si Si O Si O Si O Si O O O Si O O O Si O O O Hf O O O Hf Hf Hf O O O Hf Hf O O O O O O O O O O O Hf O O Hf O Hf O Hf O O Hf Hf O O Hf O O Hf Hf Hf O O O O O Hf Hf Hf O O O O O O Hf O O O Hf Hf O O Hf Hf O O Ca O La Ca O O O La O", "tags": "100011010110110101000100011010111101001101001011100110001101101100100010121122221211212212122221111112212112212121122112222121111212211211122212111111111", "positions_angstrom": [[0.334, 5.148, 12.857], [0.661, 9.747, 8.452], [6.392, 0.08, 6.187], [7.056, 6.276, 8.076], [9.911, 10.011, 14.514], [6.63, 4.229, 9.826], [3.548, 4.322, 8.698], [2.141, 0.639, 16.128], [1.014, 5.761, 5.829], [1.591, 9.483, 11.001], [5.078, 6.382, 11.693], [2.032, 4.522, 6.128], [2.616, 7.176, 11.339], [6.091, 9.102, 10.133], [0.21, 8.219, 6.333], [8.784, 1.974, 9.788], [8.786, 9.761, 7.176], [3.72, 5.599, 9.655], [6.623, 9.384, 8.601], [3.448, 2.837, 9.346], [7.683, 5.137, 9.007], [4.01, 6.887, 10.597], [4.848, 4.446, 7.729], [6.923, 8.059, 6.251], [3.56, 4.6, 5.476], [10.241, 6.229, 9.782], [4.675, 3.668, 12.96], [0.083, 6.417, 8.24], [1.525, 10.344, 9.678], [8.781, 2.547, 8.201], [4.678, 8.237, 9.949], [2.497, 4.23, 11.793], [2.837, 0.375, 14.644], [1.688, 0.403, 13.475], [0.452, 0.403, 6.073], [0.024, 3.02, 11.611], [10.4, 6.648, 6.63], [6.131, 1.59, 6.754], [0.713, 5.005, 10.15], [6.328, 7.994, 13.528], [1.228, 3.154, 5.679], [0.891, 4.373, 11.601], [7.602, 1.926, 7.313], [0.953, 1.858, 6.64], [0.056, 7.503, 10.691], [5.069, 4.354, 6.122], [8.701, 5.863, 10.028], [6.136, 10.49, 10.971], [7.473, 3.04, 12.556], [2.431, 1.623, 7.249], [10.278, 2.245, 7.694], [0.101, 0.696, 13.638], [10.016, 1.716, 10.874], [3.51, 1.493, 8.441], [5.62, 2.829, 5.802], [5.017, 1.381, 7.907], [6.451, 7.013, 12.242], [7.501, 4.348, 13.477], [8.871, 6.285, 6.144], [3.302, 4.526, 13.165], [0.799, 1.226, 10.047], [7.275, 6.494, 6.485], [7.343, 5.744, 12.67], [1.275, 8.028, 11.627], [2.263, 4.556, 7.739], [8.531, 4.134, 8.069], [7.025, 8.051, 11.075], [10.399, 9.663, 7.006], [6.222, 5.468, 5.73], [3.064, 0.186, 9.25], [3.597, 9.44, 14.536], [7.186, 9.444, 7.066], [3.977, 1.439, 14.323], [3.659, 10.725, 22.42], [4.796, 7.225, 16.343], [9.051, 8.296, 18.155], [8.895, 3.078, 20.419], [7.155, 8.284, 22.375], [7.161, 10.727, 22.423], [5.406, 4.326, 22.003], [5.359, 3.075, 18.264], [7.158, 1.667, 20.898], [-0.0, 2.117, 14.401], [3.365, 9.355, 18.396], [3.656, 3.032, 22.37], [4.644, 3.133, 15.058], [3.661, 6.912, 20.897], [8.908, 0.548, 20.609], [2.105, 7.955, 16.232], [3.655, 5.475, 22.428], [6.506, 4.106, 14.799], [1.901, 3.072, 20.418], [0.161, 5.472, 22.433], [8.903, 8.326, 20.417], [5.41, 0.549, 20.606], [9.426, 7.656, 16.302], [5.598, 9.57, 17.032], [4.13, 4.275, 16.636], [0.351, 4.168, 14.625], [6.86, 4.316, 17.788], [1.071, 5.975, 15.164], [5.41, 9.577, 21.995], [5.404, 3.075, 20.415], [3.128, 5.993, 15.951], [7.156, 5.476, 22.432], [8.037, 3.879, 16.297], [10.054, 4.004, 16.583], [0.151, 3.03, 22.373], [8.905, 4.326, 22.007], [5.215, 8.085, 18.277], [5.41, 5.796, 20.613], [3.63, 1.838, 18.754], [7.158, 6.915, 20.903], [3.725, 6.897, 18.852], [6.681, 10.305, 14.894], [1.912, 9.574, 21.996], [0.162, 6.909, 20.9], [6.914, 0.605, 16.873], [2.494, 3.768, 14.435], [1.917, 8.321, 20.411], [7.15, 3.033, 22.376], [3.665, 8.282, 22.368], [8.909, 5.799, 20.62], [1.894, 7.791, 18.262], [3.658, 1.663, 20.895], [5.328, 8.82, 15.109], [0.066, 6.946, 18.836], [7.176, 7.499, 18.623], [0.64, 9.465, 18.032], [0.166, 8.28, 22.367], [8.825, 4.533, 14.414], [1.909, 5.794, 20.61], [8.909, 9.578, 22.0], [1.984, 5.686, 17.588], [0.589, 1.757, 18.575], [0.159, 10.721, 22.426], [0.477, 7.879, 15.104], [2.206, 0.473, 18.17], [6.742, 1.648, 18.685], [1.906, 0.546, 20.607], [0.157, 1.662, 20.9], [1.907, 4.325, 22.003], [5.46, 2.046, 16.508], [5.41, 8.324, 20.411], [7.756, 9.896, 13.028], [9.719, 0.692, 12.156], [0.656, 4.254, 18.598], [10.116, 0.881, 16.612], [3.638, 5.901, 13.949], [8.473, 10.081, 17.572], [8.207, 1.986, 16.145], [5.886, 2.542, 11.099], [0.819, 8.063, 13.141]]}, "run_times": ["melt and quench of 2 cells with the learned potential PET-MAD, 64 runs (153 atoms): 2,078 to 5,791 s each on 4 vCPUs (AMD EPYC, Intel Xeon).", "r²SCAN relaxation, 127 runs (153 atoms): 92 to 796 s each on 16 vCPUs (AMD EPYC, Intel Xeon).", "HSE06 single point, 4 runs (153 atoms): 467 to 1,190 s each on 16 vCPUs (AMD EPYC, Intel Xeon)."]}